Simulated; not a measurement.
{"formula": "Rh3CuZn2", "space_group": "Cmmm", "property": "orbital make-up of the electronic states", "method": {"name": "r²SCAN, with Löwdin's projections of the states", "program": "our DFT code", "known_error": "In our tests on 61 crystals, our DFT code and VASP agreed within 0.05 eV on a centre and 1 point on a share nine times in ten, but another choice of orbitals often changes a share by 10 to 60% of itself, and typically moves a centre by 0.1 eV, or by 0.3 for an early metal's d and 0.7 for a metal's p."}, "notes": ["Our DFT code projects the states on free atoms' orbitals, made orthogonal by Löwdin's method, and our own script averages over energy, so counts and shares are approximate.", "A shell's centre is the mean energy of the middle 80% of its filled states, over all its element's atoms, and its marks are the means around their 10% and 90% points. Its count includes its share of the bonds, so a formally empty shell has one too.", "In our tests against measurement (in arXiv:1505.05245 and arXiv:2007.11150), r²SCAN put the d states of Zn and Cd 1.6 to 3.2 eV too high.", "Energies are from the Fermi level, and states are counted down to −12 eV, or −17 for Zn 3d. A shell may have gaps between its marks, so its centre is a mean and needn't be a level. Weight in a distant band can pull a mark far out, and the centre too.", "Densities of states are of both spins, and are converged to about 5%, except beside narrow peaks and in dips. Those at the Fermi level are averaged over about 0.1 eV, so beside a steep edge they take in its tail.", "The rest of the states lies in shells that aren't named, such as most elements' outer s, or in no orbital, as between the atoms. Most metals' empty p shells aren't projected on, so their neighbours' counts and shares take in part of that weight."], "caution": "The crystal's structure or ground state is in some doubt; see the notes after the results.", "values": {"filled_shells": {"Rh 4d": {"electrons_per_atom": 8.6, "centre_eV": -2.08, "lower_mark_eV": -4.7, "upper_mark_eV": -0.4}, "Cu 3d": {"electrons_per_atom": 9.6, "centre_eV": -2.63, "lower_mark_eV": -4.0, "upper_mark_eV": -1.0}, "Zn 3d": {"electrons_per_atom": 10.0, "centre_eV": -6.76, "lower_mark_eV": -7.1, "upper_mark_eV": -5.8}}, "states_at_the_fermi_level_per_eV_per_atom": 1.03, "mean_states_per_eV_per_atom_in_ranges_from_the_fermi_level": {"−1.5 to 0 eV": 1.49, "−0.3 to 0 eV": 1.37, "0 to 0.3 eV": 0.75, "0 to 1.5 eV": 0.34}, "shares_at_the_fermi_level_percent": {"Rh 4d": 75, "Cu 3d": 14, "Zn 3d": 1, "the rest": 10}, "states_at_the_fermi_level_per_eV_per_atom_of_its_element": {"Rh 4d": 1.56, "Cu 3d": 0.85, "Zn 3d": 0.034}}, "structure": {"cell": {"a": 4.209, "b": 12.631, "c": 5.925}, "sites": [["Rh", "4k", 0, 0, 0.2495], ["Rh", "8n", 0, 0.3325, 0.2472], ["Cu", "4i", 0, 0.1666, 0], ["Zn", "2b", 0.5, 0, 0], ["Zn", "2c", 0.5, 0, 0.5], ["Zn", "4j", 0, 0.1666, 0.5]], "relaxed_in": "r²SCAN", "starting_structure": "a calculated one from the Alexandria database"}, "ground_state": {"method": "r²SCAN", "program": "our DFT code", "energy_above_hull_meV_per_atom": 62, "magnetic_order": "ferromagnetic", "kind_of_order_is_decided_in_this_method": false}, "notes_on_the_results": {"notes": ["Within 1.5 eV of the Fermi level the density of states, per eV and atom and averaged over about 0.1 eV, is highest (2.01) at the lower end of that range. Within 1.5 eV of the Fermi level it is lowest (0.14) at +1.10 eV.", "The remaining notes are on the crystal's structure and ground state.", "The magnetic order is undecided, since the lowest states are too close to rank with confidence. DFT often gives a metal weak moments that the real one lacks, so this one's may not be real."]}, "run_times": {"this_property": ["Our DFT code, r²SCAN single point with density of states (12 atoms, 486 k-points, 3,179-point k-mesh for the density of states, spin-polarised): 4.2 min on 16 vCPUs (Intel Xeon)."]}}